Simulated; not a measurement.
{"formula": "YPd3Si2", "space_group": "C2/m", "property": "plasma frequency and Fermi velocity", "method": {"name": "r²SCAN", "program": "The DFT code and BoltzTraP2 26.3.1", "known_error": "In our tests on 28 metals, its plasma frequencies missed the measured ones by 13% in the median and were mostly too high, most of all in the magnets Fe and FeSn, at 1.7 and 2.6 times the measured."}, "notes": ["BoltzTraP2 interpolated the bands from 4092 irreducible k-points. The sums over the Fermi surface are at 300 K, without spin–orbit coupling. The plasma frequency is Drude's, unscreened. All electrons are taken to have one mean free path λ, which isn't calculated. Correlations that make electrons heavier are left out."], "values": {"plasma_frequency_eV": 3.06, "rms_fermi_velocity_1e5_m_per_s": 3.78, "resistivity_times_mean_free_path_1e-16_ohm_m2": 21.5, "lowest_plasma_frequency_eV": 2.61, "highest_plasma_frequency_eV": 3.45, "resistivity_times_mean_free_path_along_best_axis_1e-16_ohm_m2": 17.6, "resistivity_times_mean_free_path_along_worst_axis_1e-16_ohm_m2": 27.1}, "structure": {"cell": {"a": 16.187, "b": 3.967, "c": 9.836, "beta": 108.56}, "sites": [["Y", "2a", 0, 0, 0], ["Y", "4i", 0.1532, 0, 0.6927], ["Pd", "2d", 0, 0.5, 0.5], ["Pd", "4i", 0.0409, 0, 0.3299], ["Pd", "4i", 0.2208, 0, 0.3917], ["Pd", "4i", 0.3213, 0, 0.0394], ["Pd", "4i", 0.3759, 0, 0.8018], ["Si", "4i", 0.2, 0, 0.132], ["Si", "4i", 0.3636, 0, 0.5518], ["Si", "4i", 0.4636, 0, 0.2214]], "relaxed_in": "r²SCAN", "starting_structure": "a calculated one from the Alexandria database"}, "ground_state": {"method": "r²SCAN", "program": "dft", "energy_above_hull_meV_per_atom": 10, "magnetic_order": "none"}, "notes_on_the_results": {"notes": ["The plasma frequency is 3.45 eV along b, 3.07 at 7° from the normal to the bc plane and 2.61 at 7° from c, with a root mean square of 3.06. On their own k-mesh, these sums have 0.42 states per eV and atom at the Fermi level.", "The resistivity times λ is 17.6 × 10⁻¹⁶ Ω m² along b, 21.9 at 6° from the normal to the bc plane and 27.1 at 6° from c, with a harmonic mean of 21.5."]}, "run_times": {"this_property": ["r²SCAN single point with band energies, 15 runs (18 atoms, 180 k-points): from 21 s (bands at 86 k-points) to 55 s (bands at 682 k-points) on 16 vCPUs (AMD EPYC), summing to 11 min.", "BoltzTraP2, band interpolation and Boltzmann transport, 4 runs (18 atoms, 8 bands): from 2 s (86 irreducible k-points) to 8 s (1,472 irreducible k-points) on 4 vCPUs (AMD EPYC), summing to 16 s.", "BoltzTraP2, band interpolation and Boltzmann transport (18 atoms, 8 bands, 4,092 irreducible k-points): 2.4 min on 32 vCPUs (AMD EPYC).", "Together these used 4.1 vCPU-hours."]}}